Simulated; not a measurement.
{"formula": "Cu4Au3Zn", "space_group": "Immm", "property": "Bader charges", "method": {"name": "r²SCAN, with Bader's analysis of the density", "program": "our DFT code", "known_error": "In our tests on over 100 crystals, our DFT code's and VASP's mean charges of an element differed by 0.01 e in the median, and by about 0.3 e at most, in perchlorates, where our DFT code's match a calculation with all the electrons."}, "notes": ["Sites are numbered by element in the order of the structure's list, and are given only where an element's atoms differ by 0.05 e or more.", "A Bader charge is not an oxidation state: in a salt it's usually smaller, and in an alloy it also counts how the atoms share the space.", "Our own script averages the atoms' charges, and gives any maximum of the density on a bond between two like atoms of a non-metal or metalloid to those atoms.", "Electrons between the atoms, as in an electride, count as an atom's unless the density has a maximum there.", "The values leave out spin–orbit coupling."], "values": {"mean_charges_e": {"Cu": 0.23, "Au": -0.51, "Zn": 0.62}, "charges_of_unlike_sites_e": {"Cu1": 0.2, "Cu2": 0.25, "Au1": -0.48, "Au2": -0.53}, "mean_basin_volumes_Å3": {"Cu": 11.4, "Au": 18.6, "Zn": 11.1}}, "structure": {"cell": {"a": 3.63, "b": 3.928, "c": 15.777}, "sites": [["Cu", "4i", 0, 0, 0.2469], ["Cu", "4j", 0.5, 0, 0.1346], ["Au", "2a", 0, 0, 0], ["Au", "4j", 0.5, 0, 0.3681], ["Zn", "2c", 0.5, 0.5, 0]], "relaxed_in": "r²SCAN", "starting_structure": "a calculated one from the Alexandria database"}, "ground_state": {"method": "r²SCAN", "program": "our DFT code", "energy_above_hull_meV_per_atom": 3, "magnetic_order": "none"}, "run_times": {"this_property": ["Our DFT code, r²SCAN single point with Bader charges (8 atoms, 800 k-points): 37 s on 4 vCPUs (AMD EPYC)."]}}